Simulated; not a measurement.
{"formula": "TmNiSb", "space_group": "F-43m", "property": "infrared spectrum", "method": {"name": "r²SCAN, from the harmonic vibrations at Γ and the Born charges", "program": "our DFT code", "known_error": "In our tests of r²SCAN on 200 measured infrared and Raman lines of 41 crystals, half of the frequencies were within 1.6% and nine in ten within 7%, soft ones worst, but no intensity was compared with a measurement; none of those tests used our PAW files with 4f in the core."}, "notes": ["By symmetry, the optical modes are 2T2, seen in both Raman and infrared spectra.", "Only a few kinds of bond are examined in naming a mode's motion, so it may also stretch others.", "The lines are at their harmonic, transverse frequencies. Stability away from Γ wasn't calculated. Intensities are areas, averaged over directions and for a mole of the formula as it's written. A relative one has the largest as 100. Only the main shares of the kinetic energy are given.", "The values leave out spin–orbit coupling.", "The remaining notes are on the crystal's structure and ground state.", "Tm is calculated as trivalent, with its 4f electrons held in the core, so their moment and levels are left out. Its PAW file is pslibrary's, regenerated with an added f projector that was set by agreement with VASP.", "Tm's empty 4f level may really lie below the conduction band, and narrow the gap.", "The ground state's values with spin–orbit coupling are our DFT code's without it, plus the changes that VASP finds in r²SCAN, since our DFT code can't add it with our PAW files that hold 4f electrons in the core."], "caution": "The crystal's structure or ground state is in some doubt; see the notes after the results.", "values": {"infrared_active_lines": 2, "strongest_line_cm-1": 182, "its_intensity_km_per_mol": 304, "total_intensity_km_per_mol": 347, "highest_polar_longitudinal_frequency_cm-1": 197, "lines": [{"frequency_cm-1": 162, "symmetry": "T2", "relative_intensity": 14, "raman_active": true, "kinetic_energy": "Sb 54%, Tm 45%"}, {"frequency_cm-1": 182, "symmetry": "T2", "relative_intensity": 100, "raman_active": true, "kinetic_energy": "Ni 83%", "motion": "stretches Ni–Sb"}]}, "structure": {"cell": {"a": 6.247}, "sites": [["Tm", "4a", 0, 0, 0], ["Ni", "4c", 0.25, 0.25, 0.25], ["Sb", "4b", 0.5, 0.5, 0.5]], "relaxed_in": "r²SCAN", "starting_structure": "a measured one from the Crystallography Open Database"}, "ground_state": {"method": "r²SCAN", "program": "our DFT code", "energy_above_hull_meV_per_atom": 0, "magnetic_order_without_4f_moments": "none"}, "notes_on_the_results": {"notes": ["The Born charges, as means over directions and each element's atoms, are 2.14 for Tm, −2.32 for Ni and 0.18 for Sb. A flat surface's strongest phonon polariton, at which the permittivity is −1, lies at 196 cm⁻¹.", "The remaining notes are on the crystal's structure and ground state.", "Without spin–orbit coupling, a narrow gap in r²SCAN of a compound of Sb, Te, Hg or Tl can be too wide as well as too narrow."]}, "run_times": {"this_property": ["Our DFT code, r²SCAN DFPT Γ-point phonons, permittivity and Born charges with their ground state (3 atoms, 7×7×7 k-mesh, 10×10×10 non-uniform k-mesh for the field's response in a reduced basis): 1.8 min on 4 vCPUs (AMD EPYC)."]}}